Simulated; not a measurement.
{"formula": "AgRhSe2", "space_group": "C2/m", "property": "spin–orbit splittings at the band edges", "method": {"name": "r²SCAN with spin–orbit coupling", "program": "dft", "known_error": "In our tests on 11 semiconductors with no atom heavier than tellurium, r²SCAN's split-off energies were typically 5% under the measured ones (in Carrier and Wei, arXiv:cond-mat/0403409), while its gaps are usually too narrow, and its spin splittings have had only one test against measurement (Sakano et al., arXiv:1205.3005)."}, "notes": ["The bands, and so the gap, were made self-consistent with spin–orbit coupling, with no atom moved.", "The crystal has an inversion, which with time reversal keeps every level twofold, so no band's spins are split.", "Coordinates of k are in the reciprocal axes of the conventional cell.", "The remaining notes are on the crystal's structure and ground state.", "r²SCAN puts Cu's and Ag's filled d levels too high, so such a compound's gap is typically 0.6 to 1.1 eV too narrow, and can close."], "values": {"r²SCAN_gap_without_the_coupling_eV": 0.29, "r²SCAN_gap_with_the_coupling_eV": 0.28, "valence_top_at": "near k = (0, 0, 0.25)", "conduction_bottom_at": "near k = (0.4, 0, −0.41)", "valence_spin_splitting_meV": 0, "valence_spin_splitting_coefficient_α_eV_Å": 0, "conduction_spin_splitting_meV": 0, "conduction_spin_splitting_coefficient_α_eV_Å": 0}, "structure": {"cell": {"a": 13.888, "b": 3.734, "c": 6.476, "beta": 98.09}, "sites": [["Ag", "4i", 0.0191, 0, 0.2702], ["Rh", "4i", 0.2478, 0, 0.2482], ["Se", "4i", 0.16, 0, 0.8828], ["Se", "4i", 0.3451, 0, 0.6007]], "relaxed_in": "r²SCAN", "starting_structure": "a calculated one from the Alexandria database"}, "ground_state": {"method": "r²SCAN", "program": "dft", "energy_above_hull_meV_per_atom": 37, "magnetic_order": "none"}, "notes_on_the_results": {"notes": ["Without the coupling, neither edge is a threefold level that lies clear of the other bands, so no split-off energy is given."]}, "run_times": {"this_property": ["r²SCAN+SOC single point with band energies (8 atoms, 120 k-points, with a search for the band edges over many further k-points): 14 s on 16 vCPUs (Intel Xeon)."]}}